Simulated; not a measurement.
{"material": "Ir(111) on BaWO₄(101) (scheelite structure)", "family": "metal films on oxides and halides", "design": {"metal": "Ir(111)", "substrate": "BaWO4(101)"}, "interface": "Ir(111) on BaWO₄(101) (scheelite structure)", "metal_structure": "fcc", "model": "A clean film on a clean face, at 0 K. It is strained to a common cell with at least six of its atoms to a layer, and never to a smaller one or a multiple of that, even where the two lattices match, so it usually meets the face at many different sites. The work of adhesion is the work to part them, or twice the metal's surface energy if that is less. The contact angle follows from it by the Young–Dupré equation.", "method": "r²SCAN+rVV10 with PAW at 450 eV, in the DFT code. The learned potential PET-MAD searched for the face's reconstruction and the film's placing, and DFT relaxed the lowest that it found, with the ceramic's lower half held and the film's outer layers rigid. There is no dipole correction. Each material's crystal and surface energy, and an insulator's band edges, were calculated once beforehand, and aren't among this design's timed runs.", "check_against_measurements": {"summary": "The work of adhesion was compared with published wetting, mostly read at second hand (Harding 1970, Ogino 1973, Li 1992, Gladkikh 2015, and others). Nearly all is of liquid drops, whose works were divided by 0.78, the median ratio of the liquids' measured tensions to the calculated surface energies. On 46 pairs, changes were 0.73 J/m² off, against 0.84 for predicting none, but changes of substrate alone were no better than predicting none, and Fe, Co and Ni on silica came out about 1 J/m² too low. So the least change is supported only for a change of metal. A single contact angle, fitted to all pairs, does better, at 0.60. Pairs that reacted in the laboratory were left out, though some are allowed here, such as Ti on MgO. The angle was not scored, and the height and the barrier are unchecked. Three pairs that were found later, on Y₂O₃ and BaTiO₃, were missed by 0.4 to 0.6 J/m², and leave those figures nearly as they are. Only 16 of the listed crystals were compared, so the rest are unchecked, as are films of Sb, Bi and compounds.", "properties": {"work of adhesion": {"bar": "missed, with an error in a change of 0.73 J/m² where at most 0.45 was allowed, and 73% of signs right where 80% were needed", "least_change_taken_as_resolved": "0.8 J/m²"}}, "failed": {"a work of adhesion's change between two substrates": "an error in a change of 0.68 J/m², against a bar of 0.45 and 0.60 for predicting no change"}}, "warnings": ["There is no Hubbard U, and no spin unless the metal is a magnet, so electrons that pass to the oxide's cations are poorly described."], "work_of_adhesion_J_per_m2": 0.61, "work_to_part_J_per_m2": 0.61, "work_to_part_before_sides_relax_J_per_m2": 0.8, "work_to_part_by_PET_MAD_J_per_m2": 0.36, "given_back_as_sides_relax_J_per_m2": {"film": 0.04, "ceramic": 0.15}, "contact_angle_degrees": 142, "metal_surface_energy_J_per_m2": 2.91, "ceramic_surface_energy_mean_of_both_faces_J_per_m2": 0.69, "first_layer_above_highest_ceramic_atom_angstrom": 2.29, "first_layer_to_nearest_ceramic_atom": {"Ir–Ba": {"least_angstrom": 3.12, "mean_angstrom": 3.89, "film_atoms": 12, "film_atoms_near_the_least": 2, "near_means_within_angstrom": 0.35}, "Ir–O": {"least_angstrom": 2.2, "mean_angstrom": 3.28, "film_atoms": 12, "film_atoms_near_the_least": 2, "near_means_within_angstrom": 0.35}, "Ir–W": {"least_angstrom": 3.52, "mean_angstrom": 4.46, "film_atoms": 12, "film_atoms_near_the_least": 2, "near_means_within_angstrom": 0.35}}, "in_the_top_angstrom_of_a_cell_of_the_bare_face": "3 O and 1 Ba", "area_angstrom2": 77.3, "film_principal_strains": [0.0354, -0.0228], "angle_as_laid_between_film_shortest_in_plane_bond_and_face_shortest_repeat_degrees": 0.0, "k_mesh": [5, 2, 1], "electron_barrier_with_HSE06_edges_eV": 3.2, "ceramic_HSE06_gap_on_its_mesh_eV": 6.33, "barrier_range_over_the_middle_atoms_eV": 0.82, "barrier_definition": "The bulk's HSE06 conduction edge, lined up on the electrostatic potential at the slab's middle atoms, less the slab's r²SCAN+rVV10 Fermi level. The range is the span of those atoms' line-ups. That span is between single sites of a thin, relaxed slab, and isn't the mean's error. In 173 test designs the innermost atoms alone moved the mean by at most about 0.25 eV.", "bulk_HSE06_and_r2SCAN_edges_seconds_on_16_CPUs": 168, "crystals": ["BaWO₄ is indexed in I41/a, with a = 5.615 Å, c = 12.570 Å, as DFT relaxed it. It started from the Materials Project's entry mp-19048, which PET-MAD relaxed first."], "structure_relaxed_by_PET_MAD": {"cell_angstrom": [[2.12, 5.199, 0.0], [-12.748, 5.199, 0.0], [0.0, 0.0, 29.22]], "elements": ["Ba", "Ba", "O", "O", "O", "O", "O", "O", "W", "W", "O", "O", "O", "O", "W", "W", "O", "O", "O", "O", "O", "O", "Ba", "Ba", "Ba", "Ba", "O", "O", "O", "O", "O", "O", "W", "W", "O", "O", "O", "O", "W", "W", "O", "O", "O", "O", "O", "O", "Ba", "Ba", "Ir", "Ir", "Ir", "Ir", "Ir", "Ir", "Ir", "Ir", "Ir", "Ir", "Ir", "Ir", "Ir", "Ir", "Ir", "Ir", "Ir", "Ir", "Ir", "Ir", "Ir", "Ir", "Ir", "Ir", "Ir", "Ir", "Ir", "Ir", "Ir", "Ir", "Ir", "Ir", "Ir", "Ir", "Ir", "Ir", "Ir", "Ir", "Ir", "Ir", "Ir", "Ir", "Ir", "Ir", "Ir", "Ir", "Ir", "Ir"], "positions_angstrom": [[-4.735, 4.893, 5.621], [-10.049, 10.092, 5.621], [0.157, 4.12, 5.5], [-7.277, 4.12, 5.5], [-2.626, 3.437, 5.849], [-7.94, 8.636, 5.849], [-2.678, 6.441, 6.377], [-10.112, 6.441, 6.377], [-1.026, 3.404, 6.611], [-6.34, 8.603, 6.611], [-0.538, 1.693, 6.879], [-5.852, 6.892, 6.879], [-5.365, 3.645, 7.792], [-10.678, 8.844, 7.792], [-4.781, 1.962, 7.989], [-10.095, 7.161, 7.989], [-1.059, 4.262, 8.184], [-8.493, 4.262, 8.184], [-3.159, 2.045, 8.727], [-8.473, 7.244, 8.727], [-3.73, 6.19, 9.04], [-11.164, 6.19, 9.04], [-1.073, 0.438, 9.259], [-6.387, 5.637, 9.259], [-2.626, 4.073, 10.465], [-10.014, 4.14, 10.579], [-5.344, 3.687, 10.834], [-10.506, 8.841, 10.856], [-0.468, 2.499, 10.947], [-5.862, 7.696, 11.033], [-0.549, 5.451, 11.537], [-7.974, 5.48, 12.296], [1.105, 2.608, 11.778], [-4.24, 7.768, 11.793], [-3.644, 6.09, 11.914], [-10.98, 6.162, 12.027], [-3.415, 2.762, 12.804], [-8.359, 8.131, 13.237], [-2.845, 1.09, 13.112], [-8.104, 6.452, 13.762], [0.978, 3.288, 13.395], [-6.46, 3.135, 13.457], [-1.274, 1.204, 13.902], [-6.622, 6.316, 14.784], [-1.845, 5.438, 14.194], [-9.44, 5.92, 14.857], [-4.402, 4.808, 14.126], [-11.969, 4.95, 14.182], [-10.911, 8.159, 17.178], [-9.858, 10.774, 17.238], [-12.493, 10.31, 17.172], [-15.149, 9.899, 17.171], [-11.431, 12.926, 17.168], [-14.076, 12.488, 17.158], [-16.703, 12.097, 17.176], [-19.356, 11.622, 17.016], [-15.699, 14.599, 17.211], [-18.333, 14.188, 17.161], [-8.26, 8.582, 17.175], [-7.195, 11.179, 17.044], [-9.453, 7.547, 19.32], [-8.373, 10.172, 19.338], [-11.05, 9.726, 19.358], [-13.702, 9.301, 19.346], [-9.993, 12.344, 19.365], [-12.643, 11.901, 19.343], [-15.296, 11.47, 19.35], [-17.964, 11.042, 19.312], [-14.226, 14.072, 19.342], [-16.907, 13.638, 19.371], [-19.552, 13.179, 19.32], [-18.49, 15.815, 19.281], [-8.011, 6.98, 21.506], [-6.951, 9.58, 21.506], [-9.606, 9.146, 21.506], [-12.26, 8.713, 21.506], [-8.545, 11.746, 21.506], [-11.2, 11.312, 21.506], [-13.855, 10.879, 21.506], [-16.51, 10.446, 21.506], [-12.795, 13.479, 21.506], [-15.449, 13.046, 21.506], [-18.104, 12.612, 21.506], [-17.044, 15.212, 21.506], [-10.844, 8.135, 23.72], [-9.784, 10.735, 23.72], [-12.438, 10.302, 23.72], [-15.093, 9.868, 23.72], [-11.378, 12.901, 23.72], [-14.033, 12.468, 23.72], [-16.688, 12.034, 23.72], [-19.342, 11.601, 23.72], [-15.628, 14.634, 23.72], [-18.282, 14.201, 23.72], [-8.189, 8.568, 23.72], [-7.129, 11.168, 23.72]]}, "structure_relaxed_by_DFT": {"cell_angstrom": [[2.12, 5.199, 0.0], [-12.748, 5.199, 0.0], [0.0, 0.0, 29.22]], "elements": ["Ba", "Ba", "O", "O", "O", "O", "O", "O", "W", "W", "O", "O", "O", "O", "W", "W", "O", "O", "O", "O", "O", "O", "Ba", "Ba", "Ba", "Ba", "O", "O", "O", "O", "O", "O", "W", "W", "O", "O", "O", "O", "W", "W", "O", "O", "O", "O", "O", "O", "Ba", "Ba", "Ir", "Ir", "Ir", "Ir", "Ir", "Ir", "Ir", "Ir", "Ir", "Ir", "Ir", "Ir", "Ir", "Ir", "Ir", "Ir", "Ir", "Ir", "Ir", "Ir", "Ir", "Ir", "Ir", "Ir", "Ir", "Ir", "Ir", "Ir", "Ir", "Ir", "Ir", "Ir", "Ir", "Ir", "Ir", "Ir", "Ir", "Ir", "Ir", "Ir", "Ir", "Ir", "Ir", "Ir", "Ir", "Ir", "Ir", "Ir"], "positions_angstrom": [[-4.735, 4.893, 5.621], [-10.049, 10.092, 5.621], [0.157, 4.12, 5.5], [-7.277, 4.12, 5.5], [-2.626, 3.437, 5.849], [-7.94, 8.636, 5.849], [-2.678, 6.441, 6.377], [-10.112, 6.441, 6.377], [-1.026, 3.404, 6.611], [-6.34, 8.603, 6.611], [-0.538, 1.693, 6.879], [-5.852, 6.892, 6.879], [-5.365, 3.645, 7.792], [-10.678, 8.844, 7.792], [-4.781, 1.962, 7.989], [-10.095, 7.161, 7.989], [-1.059, 4.262, 8.184], [-8.493, 4.262, 8.184], [-3.159, 2.045, 8.727], [-8.473, 7.244, 8.727], [-3.73, 6.19, 9.04], [-11.164, 6.19, 9.04], [-1.073, 0.438, 9.259], [-6.387, 5.637, 9.259], [-2.61, 4.065, 10.468], [-10.001, 4.144, 10.577], [-5.333, 3.714, 10.836], [-10.494, 8.884, 10.872], [-0.451, 2.494, 10.944], [-5.853, 7.7, 11.026], [-0.536, 5.447, 11.532], [-7.943, 5.484, 12.311], [1.122, 2.626, 11.777], [-4.227, 7.773, 11.777], [-3.615, 6.099, 11.873], [-10.923, 6.192, 12.015], [-3.435, 2.755, 12.79], [-8.36, 8.134, 13.237], [-2.863, 1.083, 13.11], [-8.1, 6.458, 13.773], [0.96, 3.292, 13.394], [-6.471, 3.113, 13.445], [-1.3, 1.198, 13.915], [-6.612, 6.325, 14.793], [-1.883, 5.422, 14.16], [-9.455, 5.908, 14.841], [-4.442, 4.837, 14.054], [-11.96, 4.969, 14.126], [-10.92, 8.159, 17.144], [-9.866, 10.767, 17.191], [-12.499, 10.312, 17.146], [-15.143, 9.895, 17.134], [-11.431, 12.928, 17.138], [-14.08, 12.485, 17.142], [-16.709, 12.087, 17.143], [-19.374, 11.623, 17.023], [-15.693, 14.596, 17.165], [-18.33, 14.184, 17.135], [-8.262, 8.591, 17.142], [-7.206, 11.18, 17.039], [-9.457, 7.54, 19.281], [-8.378, 10.164, 19.297], [-11.048, 9.715, 19.321], [-13.701, 9.293, 19.306], [-9.988, 12.334, 19.325], [-12.64, 11.896, 19.306], [-15.301, 11.457, 19.312], [-17.954, 11.031, 19.275], [-14.231, 14.066, 19.304], [-16.906, 13.628, 19.33], [-19.554, 13.172, 19.276], [-18.481, 15.807, 19.246], [-8.013, 6.974, 21.468], [-6.953, 9.573, 21.468], [-9.607, 9.14, 21.468], [-12.262, 8.707, 21.468], [-8.547, 11.74, 21.468], [-11.202, 11.306, 21.468], [-13.857, 10.873, 21.468], [-16.511, 10.44, 21.468], [-12.796, 13.473, 21.468], [-15.451, 13.039, 21.468], [-18.106, 12.606, 21.468], [-17.046, 15.206, 21.468], [-10.846, 8.129, 23.682], [-9.786, 10.729, 23.682], [-12.44, 10.295, 23.682], [-15.095, 9.862, 23.682], [-11.38, 12.895, 23.682], [-14.035, 12.462, 23.682], [-16.69, 12.028, 23.682], [-19.344, 11.595, 23.682], [-15.629, 14.628, 23.682], [-18.284, 14.195, 23.682], [-8.191, 8.562, 23.682], [-7.131, 11.162, 23.682]]}, "notes_on_the_results": {"warnings": ["The ceramic's top, from which the height is taken, is at its highest O, and 0.57 Å above the bare face's. Of the atoms in its outer 1 Å, 2 of 6 O have risen by 0.57 to 0.88 Å, 1 of 1 W has risen by 0.62 Å and 1 of 6 O has sunk by 0.11 Å. The rest have kept their heights within 0.1 Å."]}, "run_times": ["search of a film's placings with PET-MAD (96 atoms): 120 s on 16 vCPUs (AMD EPYC).", "r²SCAN+rVV10 relaxation of a slab, 5 runs (48 to 96 atoms): 32 to 320 s each on 16 vCPUs (AMD EPYC, Intel Xeon).", "r²SCAN+rVV10 levels of a slab (96 atoms): 73 s on 16 vCPUs (AMD EPYC)."]}